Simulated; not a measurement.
{"formula": "PtV3O9", "space_group": "C2/c", "property": "plasma frequency and Fermi velocity", "method": {"name": "r²SCAN", "program": "The DFT code and BoltzTraP2 26.3.1", "known_error": "In our tests on 28 metals, its plasma frequencies missed the measured ones by 13% in the median and were mostly too high, most of all in the magnets Fe and FeSn, at 1.7 and 2.6 times the measured."}, "notes": ["BoltzTraP2 interpolated the bands from 409 irreducible k-points. The sums over the Fermi surface are at 300 K, without spin–orbit coupling. The plasma frequency is Drude's, unscreened. All electrons are taken to have one mean free path λ, which isn't calculated. Correlations that make electrons heavier are left out.", "These are the figures of the magnetic order that is given, and can change much with that order.", "The remaining notes are on the crystal's structure and ground state.", "Without a U, r²SCAN can turn an insulating oxide or halide with moments into a metal.", "r²SCAN can give a metal moments that are too large, or that the real one lacks, and can choose the wrong order."], "caution": "The crystal's structure or ground state is in some doubt; see the notes after the results.", "structure": {"cell": {"a": 13.905, "b": 7.009, "c": 9.99, "beta": 126.4}, "sites": [["Pt", "4c", 0.25, 0.25, 0], ["V", "4e", 0, 0.4775, 0.25], ["V", "8f", 0.1231, 0.1014, 0.1844], ["O", "4a", 0, 0, 0], ["O", "8f", 0.0761, 0.3291, 0.2015], ["O", "8f", 0.0977, 0.3865, 0.9173], ["O", "8f", 0.1576, 0.035, 0.8458], ["O", "8f", 0.2391, 0.1263, 0.1745]], "relaxed_in": "r²SCAN", "starting_structure": "a calculated one from the Alexandria database"}, "values": {"plasma_frequency_eV": 0.88, "rms_fermi_velocity_1e5_m_per_s": 1.71, "resistivity_times_mean_free_path_1e-16_ohm_m2": 120, "lowest_plasma_frequency_eV": 0.68, "highest_plasma_frequency_eV": 1.08, "resistivity_times_mean_free_path_along_best_axis_1e-16_ohm_m2": 82.0, "resistivity_times_mean_free_path_along_worst_axis_1e-16_ohm_m2": 178, "spin_polarisation_of_current_percent": 64}, "ground_state": {"method": "r²SCAN", "program": "dft", "energy_above_hull_meV_per_atom": 55, "magnetic_order": "ferromagnetic", "kind_of_order_is_decided_in_this_method": false}, "notes_on_the_results": {"notes": ["The plasma frequency is 1.08 eV at 8° from c, 0.82 along b and 0.68 at 8° from the normal to the bc plane, with a root mean square of 0.88.", "The resistivity times λ is 82.0 × 10⁻¹⁶ Ω m² at 7° from c, 137 along b and 178 at 7° from the normal to the bc plane, with a harmonic mean of 120.", "The mean plasma frequency is 0.79 eV for the majority spin and 0.37 eV for the minority spin, which add in squares. In these sums the two spins have 0.12 and 0.03 states per eV and atom, with root-mean-square velocities of 1.72 and 1.65 × 10⁵ m/s. With one relaxation time, the current's spin polarisation is 64%, in favour of the majority spin.", "The remaining notes are on the crystal's structure and ground state.", "The search of magnetic orders also led to another form, with space group P-1 and 16.03 Å³ per atom, which is 14 meV per atom lower, and which the energy above the hull doesn't count.", "The magnetic order is undecided, since the lowest states are too close to rank with confidence.", "The ground state's Fermi level lies about 0.8 eV above a gap of about 0.8 eV, with 2 electrons between them for every 26 atoms."]}, "run_times": {"this_property": ["r²SCAN single point with band energies, 5 runs (26 atoms, 245 k-points, spin-polarised): from 47 s (bands at 157 k-points) to 2.1 min (bands at 320 k-points) on 16 vCPUs (AMD EPYC), summing to 6.3 min.", "BoltzTraP2, band interpolation and Boltzmann transport, 3 runs (26 atoms, 8 bands): from 2 s (60 irreducible k-points) to 4 s (409 irreducible k-points) on 4 vCPUs (AMD EPYC), summing to 8 s.", "Together these used 1.7 vCPU-hours."]}}